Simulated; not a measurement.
{"formula": "LiCo2Ge", "space_group": "Fm-3m", "property": "Bader charges", "method": {"name": "r²SCAN, with Bader's analysis of the density", "program": "our DFT code", "known_error": "In our tests on over 100 crystals, our DFT code's and VASP's mean charges of an element differed by 0.01 e in the median, and by about 0.3 e at most, in perchlorates, where our DFT code's match a calculation with all the electrons."}, "notes": ["A Bader charge is not an oxidation state: in a salt it's usually smaller, and in an alloy it also counts how the atoms share the space.", "Our own script averages the atoms' charges, and gives any maximum of the density on a bond between two like atoms of a non-metal or metalloid to those atoms.", "Electrons between the atoms, as in an electride, count as an atom's unless the density has a maximum there.", "The remaining notes are on the crystal's structure and ground state.", "r²SCAN puts the magnetic metals Cr, Fe and Co too low in energy beside many of their compounds, so one that has been made can seem unstable, most of all where that element is among its competing phases."], "caution": "The crystal's structure or ground state is in some doubt; see the notes after the results.", "structure": {"cell": {"a": 5.564}, "sites": [["Li", "4a", 0, 0, 0], ["Co", "8c", 0.25, 0.25, 0.25], ["Ge", "4b", 0.5, 0.5, 0.5]], "relaxed_in": "r²SCAN", "starting_structure": "a measured one from the Crystallography Open Database"}, "values": {"mean_charges_e": {"Li": 0.82, "Co": -0.29, "Ge": -0.25}, "mean_basin_volumes_Å3": {"Li": 2.6, "Co": 13.0, "Ge": 14.5}}, "ground_state": {"method": "r²SCAN", "program": "our DFT code", "energy_above_hull_meV_per_atom": 95, "magnetic_order": "antiferromagnetic"}, "notes_on_the_results": {"notes": ["The remaining notes are on the crystal's structure and ground state.", "Its volume ends 6% smaller than in the measured structure from which it began, which is beyond the usual error.", "DFT often gives a metal weak moments that the real one lacks, so this one's may not be real."]}, "run_times": {"this_property": ["Our DFT code, r²SCAN single point with Bader charges (8 atoms, 2,916 k-points, spin-polarised): 26 s on 16 vCPUs (AMD EPYC)."]}}